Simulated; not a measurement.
{"formula": "Ti2Ni3Zn", "space_group": "P-3m1", "property": "magnetic ground state among collinear orders", "method": {"name": "r²SCAN", "program": "dft", "known_error": "On metals of V to Ni other than oxides and halides in our tests, it told rightly whether a magnet has a net moment or is an antiferromagnet in 82 of 96, made strong magnets' net moments 14% too large on average, and gave moments to 13 of 22 that have no magnetic order. Its competing phases and elements may have used any of our builds. Put on one zero, their energies agreed within 0.13 meV per atom in nine of ten, but about one magnetic run in fifty ended in another state."}, "notes": ["The moments are spins alone, and a site's is that within a sphere whose radius is about 0.4 of its atom's shortest bond.", "A label such as Ni1 counts that element's sites, in the structure's order.", "Plain r²SCAN's moments in the antiferromagnetic metals that we tested were about right where the measured ones are large, but 1 to 2 μB too high where those are about 2 μB or less. Plain r²SCAN also gives moments, small or large, to many metals that have no magnetic order."], "structure": {"cell": {"a": 4.149, "c": 10.213}, "sites": [["Ti", "1a", 0, 0, 0], ["Ti", "1b", 0, 0, 0.5], ["Ti", "2d", "1/3", "2/3", 0.1803], ["Ni", "2c", 0, 0, 0.2471], ["Ni", "2d", "1/3", "2/3", 0.4224], ["Ni", "2d", "1/3", "2/3", 0.928], ["Zn", "2d", "1/3", "2/3", 0.6669]], "relaxed_in": "r²SCAN", "starting_structure": "a calculated one from the Alexandria database"}, "values": {"magnetic_order": "antiferromagnetic", "kind_of_order_is_decided_in_this_method": false, "net_moment_μB_per_formula_unit": 0.0, "site_moments_μB": {"Ni1": [0.07, -0.07], "Ni2": [0.11, -0.11], "Ni3": [0.17, -0.17]}}, "ground_state": {"method": "r²SCAN", "program": "dft", "energy_above_hull_meV_per_atom": 28}, "notes_on_the_results": {"notes": ["The magnetic order is undecided, since the lowest states are too close to rank with confidence. The values are for one of them. Spins are opposed in 2/3 of the Ni3–Ni3 pairs at 2.81 Å and in 1/3 of the Ni2–Ni2 pairs at 2.87 Å. The spins form (101) layers 1.7 Å apart, two up and two down. Only some starts reach its moments, and DFT often gives such a metal moments that the real one lacks, so this one's may not be real.", "This is the lowest state found from ten collinear starts. With the full k-points, and relaxed only where that promised a gain, this state lies 0.3 meV per magnetic atom below the state without moments. Relaxing this order promised next to no gain, so its structure is the one to which the parallel start relaxed. The atoms that count as magnetic here are 2/3 of the Ni."]}}